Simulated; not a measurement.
{"formula": "Nb2GaC", "space_group": "P6_3/mmc", "property": "surface energy and work function", "of": {"face": "(1 0 -1 0)", "termination": "half a plane of C, with Nb2Ga at 0.91 Å beneath it as cut"}, "method": {"name": "r²SCAN on a slab", "program": "dft", "known_error": "In our r²SCAN tests, work functions were 0.2 eV too low on average and up to 0.7 (37 faces of 16 crystals), and five elements' mean surface energies within 21% of measurement; compounds' are untested."}, "notes": ["The surface stress is rough: in our test on one face of a metal, it went from 0.8 to 1.9 N/m with the mesh and the thickness.", "The cut leaves half of one plane on each side, and a face that ends in a whole plane can have very different values.", "The cut breaks 23.5 Nb–Nb (3.04 to 3.14 Å), 14.1 Nb–C (2.18 Å), 9.4 Ga–Ga (3.14 Å) and 9.4 Nb–Ga (2.83 Å) bonds per nm², for the two new faces together.", "The slab is bare and stoichiometric. A learned potential (PET-OMat) chose its cut and starting positions, from which r²SCAN relaxed it. A reconstruction may have been missed, and no other thickness was tried."], "structure": {"cell": {"a": 3.139, "c": 13.551}, "sites": [["Nb", "4f", "1/3", "2/3", 0.59], ["Ga", "2c", "1/3", "2/3", 0.25], ["C", "2a", 0, 0, 0]], "relaxed_in": "r²SCAN", "starting_structure": "a calculated one from the Materials Project", "slab": {"atoms": 64, "thickness_A": 10.9, "surface_cell": {"a": 6.28, "b": 13.55, "gamma": 90.0}}}, "values": {"surface_energy_J_per_m2": 2.53, "work_function_eV": 4.49, "tensile_surface_stress_averaged_over_directions_N_per_m": 0.6, "outer_atoms_move_out_from_slab_middle_A": {"C": -0.19}}, "ground_state": {"method": "r²SCAN", "program": "dft", "energy_above_hull_meV_per_atom": 0, "magnetic_order": "none"}, "notes_on_the_results": {"notes": ["Another cut of this face gives 2.68 J/m², as the mean of its two sides."]}, "run_times": {"this_property": ["The learned potential PET-OMat, first guess at the structure, which DFT may not use (8 atoms): 9 s on 4 vCPUs (AMD EPYC).", "The learned potential PET-OMat, screening and relaxations of candidate slabs, 3 runs (at most 112 atoms): from 59 s (1 face) to 3.6 min (13 faces) on 16 vCPUs (AMD EPYC), summing to 5.7 min.", "r²SCAN relaxation in a fixed cell (8 atoms, 144 k-points, cell with vacuum, 4 steps): 38 s on 4 vCPUs (Intel Xeon).", "r²SCAN relaxation in a fixed cell, 4 runs (cell with vacuum): from 3.6 min (32 atoms, 36 k-points, 5 steps) to 20 min (64 atoms, 18 k-points, 7 steps) on 16 vCPUs, summing to 42 min.", "r²SCAN single point, 4 runs (8 atoms): from 12 s (1,620 k-points) to 1.7 min (1,800 k-points) on 4 vCPUs (Intel Xeon), summing to 3.4 min.", "r²SCAN single point, 6 runs: from 35 s (16 atoms, 864 k-points) to 3.4 min (64 atoms, 36 k-points, cell with vacuum) on 16 vCPUs (AMD EPYC), summing to 9.3 min.", "Together these used 16 vCPU-hours.", "These runs were for 5 cuts of its faces together."]}}